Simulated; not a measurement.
{"formula": "LaRh2B2N", "space_group": "I4/mmm", "property": "electric field gradients and quadrupole couplings", "method": {"name": "r²SCAN", "program": "dft", "known_error": "In our tests on 74 crystals, 83 quadrupole couplings of various elements lay typically 10% from the measured ones, and within 25% four times in five, though small ones can be far off."}, "notes": ["The gradients are for atoms at rest. Vzz is the tensor's principal value of largest size. A coupling is the size of eQVzz/h, for the isotope's tabulated quadrupole moment Q (Stone, IAEA, INDC(NDS)-0833, 2021)."], "caution": "Some of these results are doubtful; see the notes after them.", "structure": {"cell": {"a": 3.905, "c": 9.902}, "sites": [["La", "2a", 0, 0, 0], ["Rh", "4d", 0, 0.5, 0.25], ["B", "4e", 0, 0, 0.353], ["N", "2b", 0, 0, 0.5]], "relaxed_in": "r²SCAN", "starting_structure": "a calculated one, made by putting other elements into a structure from the Materials Project or the Crystallography Open Database and relaxing it with the learned potential PET-OMat"}, "values": {"sites": {"La": {"Vzz_1e21_V_per_m2": -8.07, "asymmetry": 0.0, "isotope": "139La", "quadrupole_coupling_size_MHz": 40.2, "highest_NQR_line_MHz": 8.62}, "Rh": {"Vzz_1e21_V_per_m2": 19.2, "asymmetry": 0.0}, "B": {"Vzz_1e21_V_per_m2": -0.94, "asymmetry": 0.0, "Vzz_axis": "along c (towards a neighbouring N)", "isotope": "11B", "quadrupole_coupling_size_MHz": 0.927, "highest_NQR_line_MHz": 0.463}, "N": {"Vzz_1e21_V_per_m2": 0.61, "asymmetry": 0.0, "isotope": "14N", "quadrupole_coupling_size_MHz": 0.3, "highest_NQR_line_MHz": 0.225}}}, "ground_state": {"method": "r²SCAN", "program": "dft", "energy_above_hull_meV_per_atom": 0, "magnetic_order": "none"}, "notes_on_the_results": {"notes": ["By Löwdin's projections, B's p orbital along the axis of Vzz holds 0.83 electrons, and the two across it 0.79 each on average. These counts move charge from anions to cations, so they compare only between sites with like neighbours, and to about 0.03 electron. In our tests an imbalance of under 0.2 electron followed the gradient poorly.", "At La, Rh and N, a coarser mesh of k-points may change the gradient by up to a quarter, or by 0.04 × 10²¹ V/m² where it is small."]}, "run_times": {"this_property": ["r²SCAN single point with electric field gradients (6 atoms, 5,400 k-points): 9 s on 16 vCPUs (AMD EPYC).", "r²SCAN single point with electric field gradients (6 atoms, 3,087 k-points): 18 s on 4 vCPUs (AMD EPYC).", "r²SCAN single point (6 atoms, 1,125 k-points): 11 s on 4 vCPUs (AMD EPYC).", "Together these used 4.3 vCPU-minutes."]}}